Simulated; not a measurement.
{"formula": "Ti6Nb2Bi", "space_group": "P2_1/m", "property": "Bader charges", "method": {"name": "r²SCAN, with Bader's analysis of the density", "program": "our DFT code", "known_error": "In our tests on over 100 crystals, our DFT code's and VASP's mean charges of an element differed by 0.01 e in the median, and by about 0.3 e at most, in perchlorates, where our DFT code's match a calculation with all the electrons."}, "notes": ["Sites are numbered by element in the order of the structure's list, and are given only where an element's atoms differ by 0.05 e or more.", "A Bader charge is not an oxidation state: in a salt it's usually smaller, and in an alloy it also counts how the atoms share the space.", "Our own script averages the atoms' charges, and gives any maximum of the density on a bond between two like atoms of a non-metal or metalloid to those atoms.", "Electrons between the atoms, as in an electride, count as an atom's unless the density has a maximum there.", "The values leave out spin–orbit coupling.", "The remaining notes are on the crystal's structure and ground state.", "r²SCAN can give a metal moments that are too large, or that the real one lacks, and can choose the wrong order."], "structure": {"cell": {"a": 7.249, "b": 4.629, "c": 10.066, "beta": 102.39}, "sites": [["Ti", "2e", 0.002, 0.25, 0.0725], ["Ti", "2e", 0.0133, 0.25, 0.4262], ["Ti", "2e", 0.3295, 0.25, 0.9818], ["Ti", "2e", 0.3447, 0.25, 0.6243], ["Ti", "2e", 0.6765, 0.25, 0.5349], ["Ti", "2e", 0.9877, 0.25, 0.7563], ["Nb", "2e", 0.3177, 0.25, 0.3019], ["Nb", "2e", 0.664, 0.25, 0.8578], ["Bi", "2e", 0.6746, 0.25, 0.1973]], "relaxed_in": "r²SCAN", "starting_structure": "a calculated one from the Alexandria database"}, "values": {"mean_charges_e": {"Ti": 0.48, "Nb": -0.76, "Bi": -1.37}, "charges_of_unlike_sites_e": {"Ti1": 0.53, "Ti2": 0.24, "Ti3": 0.65, "Ti4": 0.41, "Ti5": 0.51, "Ti6": 0.56, "Nb1": -0.79, "Nb2": -0.74}, "mean_basin_volumes_Å3": {"Ti": 15.0, "Nb": 22.9, "Bi": 29.4}}, "ground_state": {"method": "r²SCAN", "program": "our DFT code", "energy_above_hull_meV_per_atom": 43, "magnetic_order": "antiferromagnetic"}, "run_times": {"this_property": ["Our DFT code, r²SCAN single point with Bader charges (36 atoms, 140 k-points, spin-polarised): 4.7 min on 16 vCPUs (Intel Xeon)."]}}